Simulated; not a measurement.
{"formula": "EuYCl4", "space_group": "C2/c", "property": "relaxed structure and formation energy", "method": {"name": "r²SCAN+rVV10", "program": "dft", "known_error": "On compounds with a large volume per atom in our tests, it missed measured formation enthalpies by 0.06 eV per atom and volumes by 1.7% on average. Its competing phases and elements may have used any of our builds. Put on one zero, their energies agreed within 0.13 meV per atom in nine of ten, but about one magnetic run in fifty ended in another state."}, "notes": ["A learned potential took the relaxation's first steps, and DFT finished it. No distortion of lower symmetry was looked for, except any that an order of spins or orbitals brings, so the crystal may be unstable against one.", "The hull is built from a list of measured and predicted phases of these elements, in the same method. Most of those were relaxed by a learned potential and then loosely by DFT, which in a few left the potential's cell as it was.", "In our tests the cohesive energies of 22 transition metals missed by 0.4 eV per atom on average, and a compound carries its elements' errors in proportion.", "The states at the Fermi level are averaged over about 0.1 eV.", "A label such as Cl1 counts that element's sites, in the structure's order.", "Our list of phases has no other structure of this formula, so none was compared.", "r²SCAN can make the volume of a compound of divalent Eu 5% too small."], "caution": "Some of these results are doubtful; see the notes after them.", "structure": {"cell": {"a": 8.808, "b": 12.67, "c": 6.427, "beta": 124.07}, "sites": [["Y", "4e", 0, 0.0021, 0.25], ["Eu", "4e", 0, 0.6362, 0.25], ["Cl", "8f", 0.1164, 0.1755, 0.0829], ["Cl", "8f", 0.2012, 0.4393, 0.2689]], "relaxed_in": "r²SCAN+rVV10", "before_relaxation": {"source": "a guess, made by putting other elements into a known structure and scaling its cell", "space_group": "C2/c", "cell": {"a": 8.865, "b": 12.902, "c": 6.45, "beta": 124.39}, "sites": [["Y", "4e", 0, 0.0009, 0.25], ["Eu", "4e", 0, 0.6351, 0.25], ["Cl", "8f", 0.1221, 0.1776, 0.0904], ["Cl", "8f", 0.1951, 0.4372, 0.2641]]}}, "values": {"formation_energy_eV_per_atom": -2.59, "energy_above_hull_meV_per_atom": 52, "cohesive_energy_eV_per_atom": 4.59, "band_gap_eV": 0.0, "states_at_fermi_level_per_eV_per_atom": 0.07, "unenhanced_sommerfeld_coefficient_mJ_per_K2_per_mol_of_atoms": 0.16, "density_g_per_cm3": 4.28, "volume_Å3_per_atom": 24.76, "magnetic_order": "ferromagnetic", "kind_of_order_is_decided_in_this_method": false, "net_moment_μB_per_formula_unit": 7.03, "dimensions_of_bonding": 3, "is_polar": false, "nearest_neighbours_Å": {"Y–Cl": 2.81, "Eu–Cl": 2.92}, "neighbours": {"Y": "8 Cl at 2.81 to 2.88 Å and 2 Y at 3.21 Å [YCl₈ square antiprism]", "Eu": "8 Cl at 2.92 to 3.02 Å", "Cl1": "2 Y at 2.87 and 2.88 Å and 2 Eu at 2.96 and 2.98 Å", "Cl2": "2 Y at 2.81 and 2.82 Å and 2 Eu at 2.92 and 3.02 Å"}, "lowest_mixture_of_other_formulas": [{"formula": "EuCl2", "space_group": "Pnma", "share_of_atoms": 0.5, "formation_energy_eV_per_atom": -2.838, "structure_is_from": "the Materials Project"}, {"formula": "Y2Cl3", "space_group": "C2/m", "share_of_atoms": 0.278, "formation_energy_eV_per_atom": -2.239, "structure_is_from": "the Materials Project"}, {"formula": "YCl3", "space_group": "Cmcm", "share_of_atoms": 0.222, "formation_energy_eV_per_atom": -2.705, "structure_is_from": "our own calculations"}], "energy_above_that_mixture_meV_per_atom": 52}, "notes_on_the_results": {"notes": ["Through its 8 Cl, Y shares faces with 2 Y and 2 Eu, edges with 3 Eu, and corners with 4 Eu. Through its 8 Cl, Eu shares faces with 2 Y, edges with 3 Y and 4 Eu, and corners with 4 Y.", "The formation energy is relative to distorted bcc Eu (antiferromagnetic in r²SCAN+rVV10), hcp Y (ferromagnetic in r²SCAN+rVV10, unlike the real metal; the moments lower that metal by about 40 meV per Y atom) and Cl₂ molecules.", "The YCl₃ in the mixture lies 29 meV per atom below a measured form, which is in space group C2/m (COD 1528118).", "The magnetic order is undecided, since the lowest states are too close to rank with confidence.", "It has no gap, as the valence and conduction bands overlap, by at least 0.31 eV. r²SCAN puts europium's filled 4f states too high, which often closes a gap, and then makes its magnetic order unreliable. In that functional the crystal's electrons nearly fill whole bands, so the real one may well be a semiconductor.", "r²SCAN+rVV10 can choose the wrong magnetic order in a metal."]}, "run_times": {"relaxation_and_ground_state": ["The learned potential PET-OMat, first guess at the structure, which DFT may not use (12 atoms): 9 s on 4 vCPUs (Intel Xeon).", "r²SCAN+rVV10 single point (12 atoms, 36 k-points, spin-polarised): 25 s on 4 vCPUs (Intel Xeon).", "r²SCAN+rVV10 single point, 16 runs (spin-polarised): from 7 s (12 atoms, 60 k-points, light settings) to 4.0 min (24 atoms, 168 k-points) on 16 vCPUs (Intel Xeon), summing to 9.7 min.", "r²SCAN+rVV10 relaxation (12 atoms, 120 k-points, spin-polarised, 5 steps): 21 s on 16 vCPUs (Intel Xeon).", "r²SCAN+rVV10 single point, 2 runs (24 atoms, spin-polarised): 2.5 min (80 k-points) and 5.0 min (168 k-points) on 32 vCPUs (Intel Xeon).", "r²SCAN+rVV10 single point with band energies, 3 runs (12 atoms, 336 k-points, spin-polarised): from 37 s (bands at 20 k-points) to 75 s (bands at 233 k-points) on 16 vCPUs (Intel Xeon), summing to 2.7 min.", "Together these used 7.4 vCPU-hours."]}}